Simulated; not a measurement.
{"title": "First ligand exchange, on β-Si₃N₄(0001) with 6.0 NH₂ and 6.0 NH per nm²: SiMe₃(NEt₂) binds at N–H and loses NEt₂ as HNEt₂", "sort": "first ligand exchange", "process": "Steps of this sort occur in an inhibitor's adsorption for area-selective deposition. These molecules and this surface are one of many combinations that were calculated for comparison, and need not be a working process.", "equation": "N–H* + SiMe₃(NEt₂) → N–SiMe₃* + HNEt₂", "notation": "A star marks what is bound to the surface. Me is methyl and NEt₂ is diethylamido.", "surface": "β-Si₃N₄(0001) with 6.0 NH₂ and 6.0 NH per nm²", "molecules": ["SiMe₃(NEt₂), (diethylamino)trimethylsilane", "HNEt₂, diethylamine"], "series": [{"series": "on several surfaces: SiMe₃(NEt₂) binds at X–H and loses NEt₂ as HNEt₂", "what_changes": "the surface", "here": "β-Si₃N₄(0001) with 6.0 NH₂ and 6.0 NH per nm²"}, {"series": "on β-Si₃N₄(0001) with 6.0 NH₂ and 6.0 NH per nm²: SiMe₃L binds at N–H and loses L as HL", "what_changes": "the ligand L", "here": "NEt₂"}, {"series": "on β-Si₃N₄(0001) with 6.0 NH₂ and 6.0 NH per nm²: a precursor of Si binds at N–H and loses NEt₂ as HNEt₂", "what_changes": "the rest of the precursor", "here": "SiMe₃(NEt₂)"}], "method": {"slab": "The slab was cut from the bulk crystal, with five atomic planes. Its lowest layers are held at the bulk's places, and their cut bonds are capped with H. Its top was annealed with the learned potential PET-MAD-S 1.6, and r²SCAN+rVV10 then chose among several forms. The cell has r²SCAN+rVV10's own lattice constants. The crystal's own narrow channels run straight through the slab, to its held back. For this record DFT relaxed all but the 60 held atoms of the slab's 159 (Si₄₅N₆₉H₄₅), in a periodic cell of 13.16 by 13.16 Å at 120° (1.50 nm²) that is 27.5 Å high.", "dft": "Plane-wave PAW DFT in our DFT code, with a cutoff of 510 eV (around which the plane waves fade out), the Γ point alone, Gaussian smearing of 0.01 eV and a dipole correction. Each gas is one molecule in a box, at the same cutoff. Structures were converged on r²SCAN+rVV10's own forces, to 0.03 eV/Å unless a doubt says otherwise, by our optimiser, in which a learned potential only chooses the next point. Each energy is then a single point with a search for lower electronic states, magnetic ones included. The values in HSE06-D3(BJ), rev-vdW-DF2, RPBE and ωB97M-V are such single points on r²SCAN+rVV10's structures, and not those methods' own minima or saddles. RPBE has no dispersion term, so can put a state that dispersion binds, as it does a large adsorbed molecule, far too high.", "search": "Paths were searched with the potential PET-MAD (PET-MAD-S 1.6, learned from r²SCAN without spin), with D3(BJ) added. From 4 choices of reacting atoms it relaxed 224 poses with the bonds half made, tried to climb from 32 of them to saddles, and drove the bonds from 20 other starts, and found 31 paths, repeats included. The choices were of these sorts: at an NH₂ bonded to one Si, with that group's own hydrogen; at an NH bonded to two Si, with that group's own hydrogen; at an NH₂ bonded to one Si, whose proton is passed on by an NH bonded to two Si; at an NH bonded to two Si, whose proton is passed on by an NH₂ bonded to one Si. A second learned potential made 187 further searches for saddles and relaxed 200 poses of the adsorbed gas. 7 of the lowest paths were then tried in DFT. The record gives one that runs downhill from the gas if there is one, and otherwise the lowest, preferring those without side reactions. Each saddle has a negative curvature in DFT, and was followed down on both sides. A lower path, or another reaction altogether, may exist. Any barrier between the gas and the path's start wasn't searched for in DFT.", "clusters": "A value “on a cluster” is the slab's in ωB97M-V, plus the named method's less ωB97M-V's on C7H24N2Si2, which is cut from each structure around the reacting atoms, with H on its 3 cut bonds. A gas is its own cluster. Those runs are our DFT code's, all-electron and scalar-relativistic, with the functionals in x2c-TZVPPall with added diffuse functions, and with no counterpoise correction. CCSD(T) is on restricted Hartree–Fock orbitals, with a frozen core and frozen natural orbitals, in x2c-TZVPPall, and MP2 adds the step to x2c-QZVPPall with diffuse functions, without extrapolating. Whatever the cluster leaves out, such as most of a molecule's binding by dispersion, stays the hybrid's. As a test of the cut, the change from r²SCAN+rVV10 to ωB97M-V in the barrier differs by 0.02 eV between cluster and slab, or 1% of that value.", "zero_point_terms": "They are harmonic, from the vibrations of 11 atoms at and around the reacting bonds, with all the others held. Each is for r²SCAN+rVV10's own states, and needn't suit a method whose value is between others. None is given for a value whose free molecule isn't wholly among those atoms.", "warnings": "The optimiser's points go through the program's interface for dynamics, which can warn of a trajectory's energy whenever the search jumps to an unrelated structure. A real change of electronic state at a given structure shows against its single point, and is then listed as a doubt."}, "known_errors": ["This sort of step missed our check against measurements. Against 4 measured apparent activation energies, of silanes with silica's OH and of water with Al–CH₃, with zero-point terms added, r²SCAN+rVV10 was off by 0.27 eV on average (31% of their mean size), and too low in 2. On the same structures the error was 0.26 eV (30%) in HSE06-D3(BJ), 0.28 eV (33%) in rev-vdW-DF2, 0.48 eV (56%) in RPBE. Of 5 differences over 0.3 eV between those cases, r²SCAN+rVV10 had the right sign in 3, and was off by 0.45 eV (55%) on average. One reference was measured in supercritical CO₂, and one is our slope through two measured rates. No barrier of a metal precursor, or on a nitride, was checked. As a rough test of energies, one molecule's ligand exchanges in r²SCAN+rVV10 released this share of a whole cycle's measured heat, which includes the film's condensation: 72% for Al₂O₃.", "In 97 random steps of this kind, searched with one potential, a second search with twice the tries found a path more than 0.1 eV lower, or one with no barrier, in 16, where barriers averaged 0.9 eV. Three slower ones hadn't ended, and neither search can find a mechanism that wasn't among its routes.", "On our structures, mostly of non-metals, VASP's single points repeated 133 of r²SCAN+rVV10's barriers to 0.008 eV on average (1% of their mean size), and 159 reaction energies to 0.012 eV (1%). A finer k-mesh moved such values by under 0.01 eV on average (under 1%), and by 0.17 eV at most.", "Energies are electronic ones, extrapolated to no smearing, with no zero-point, thermal or entropy terms and no spin–orbit coupling. They hold for this slab and coverage, and the slab's size wasn't varied for this case."], "doubts": ["Some of these results are doubtful; see the notes after them."], "reacting_bonds": {"site_and_mechanism": "at an NH₂ bonded to one Si, with that group's own hydrogen", "bonds_to_form": ["H137–N175", "Si160–N134"], "bonds_to_break": ["N134–H137"], "bonds_free_to_break_or_stay": ["Si160–N175"]}, "outcome": "One saddle was found on the path.", "values": [{"quantity": "barrier", "definition": "The energy of the saddle less that of the adsorbed complex. The path itself starts 0.04 eV above the latter, and no barrier between those two was calculated.", "eV": {"r²SCAN+rVV10": 1.8, "CCSD(T) on a cluster": 1.85, "HSE06-D3(BJ)": 1.8, "rev-vdW-DF2": 1.77, "RPBE": 2.42, "ωB97M-V": 1.85}, "agreement": "The slab's 4 methods with dispersion span 0.08 eV, or 4% of r²SCAN+rVV10's value.", "zero_point_term_to_add_eV": {"r²SCAN+rVV10": -0.03}}, {"quantity": "saddle's energy from the gas", "definition": "The energy of the saddle less that of the reactants apart. It's negative where the saddle lies below the gas's level.", "eV": {"r²SCAN+rVV10": 1.17, "CCSD(T) on a cluster": 1.17, "HSE06-D3(BJ)": 1.12, "rev-vdW-DF2": 1.22, "RPBE": 2.79, "ωB97M-V": 1.17}, "agreement": "The slab's 4 methods with dispersion agree on the sign, and span 0.10 eV, or 9% of r²SCAN+rVV10's value. RPBE, without dispersion, has the same sign as r²SCAN+rVV10."}, {"quantity": "reverse barrier", "definition": "The energy of the saddle less that of the path's end.", "eV": {"r²SCAN+rVV10": 0.14, "CCSD(T) on a cluster": 0.2, "HSE06-D3(BJ)": 0.14, "rev-vdW-DF2": 0.06, "RPBE": -0.07, "ωB97M-V": 0.18}, "agreement": "The slab's 4 methods with dispersion span 0.12 eV, or 86% of r²SCAN+rVV10's value. RPBE, without dispersion, has the opposite sign to r²SCAN+rVV10.", "zero_point_term_to_add_eV": {"r²SCAN+rVV10": -0.07}}, {"quantity": "largest rise", "definition": "Each method's own largest rise from one state to a later one, between the reactants and the products, among the states that it calculated. In r²SCAN+rVV10 it's from the adsorbed complex to the saddle.", "eV": {"r²SCAN+rVV10": 1.8, "CCSD(T) on a cluster": 1.85, "HSE06-D3(BJ)": 1.8, "rev-vdW-DF2": 1.77, "RPBE": 2.86, "ωB97M-V": 1.85}, "agreement": "The slab's 4 methods with dispersion span 0.08 eV, or 4% of r²SCAN+rVV10's value.", "zero_point_term_to_add_eV": {"r²SCAN+rVV10": -0.03}}, {"quantity": "adsorption energy", "definition": "The energy of the adsorbed complex less that of the reactants apart. It's negative where the gas binds, before it reacts. Only places near the reacting sites were searched.", "eV": {"r²SCAN+rVV10": -0.63, "CCSD(T) on a cluster": -0.68, "HSE06-D3(BJ)": -0.69, "rev-vdW-DF2": -0.54, "RPBE": 0.37, "ωB97M-V": -0.68}, "agreement": "The slab's 4 methods with dispersion agree on the sign, and span 0.15 eV, or 24% of r²SCAN+rVV10's value. RPBE, without dispersion, has the opposite sign to r²SCAN+rVV10."}, {"quantity": "reaction energy", "definition": "The energy of the products apart less that of the reactants apart. It's negative where the step releases energy. The surface after was relaxed from this path's end, and may not be in its lowest form.", "eV": {"r²SCAN+rVV10": -0.43, "CCSD(T) on a cluster": -0.45, "HSE06-D3(BJ)": -0.57, "rev-vdW-DF2": -0.37, "RPBE": 0.0, "ωB97M-V": -0.44}, "agreement": "The slab's 4 methods with dispersion agree on the sign, and span 0.20 eV, or 47% of r²SCAN+rVV10's value."}, {"quantity": "reaction energy before anything leaves", "definition": "The energy of the path's end less that of the reactants apart.", "eV": {"r²SCAN+rVV10": 1.04, "CCSD(T) on a cluster": 0.97, "HSE06-D3(BJ)": 0.98, "rev-vdW-DF2": 1.16, "RPBE": 2.86, "ωB97M-V": 0.99}, "agreement": "The slab's 4 methods with dispersion agree on the sign, and span 0.18 eV, or 17% of r²SCAN+rVV10's value. RPBE, without dispersion, has the same sign as r²SCAN+rVV10."}, {"quantity": "desorption energy of what leaves", "definition": "The energy of the products apart less that of the path's end. It includes the surface's relaxation afterwards, and no barrier to it was searched for.", "eV": {"r²SCAN+rVV10": -1.47, "CCSD(T) on a cluster": -1.42, "HSE06-D3(BJ)": -1.54, "rev-vdW-DF2": -1.53, "RPBE": -2.86, "ωB97M-V": -1.42}, "agreement": "The slab's 4 methods with dispersion agree on the sign, and span 0.12 eV, or 8% of r²SCAN+rVV10's value. RPBE, without dispersion, has the same sign as r²SCAN+rVV10."}], "notes": ["A separate search over sites and conformers found no product of this equation alone that lies more than 0.05 eV below this path's.", "No rate is given, since the barrier or the vibrations that were calculated don't support one."], "states": {"about": "All of these are r²SCAN+rVV10's, unless a key names another method. An atom's number is its place in the cell, and a bonded neighbour is any atom within about 1.3 times the sum of the covalent radii, which at a saddle can be a mere contact. Energies count from the surface before the step, with any arriving gas far away. An imaginary wavenumber is from DFT's curvature along a direction that the optimiser's model gave, so its size is a lower limit. Stiff vibrations are the harmonic ones above 1300 cm⁻¹, of the atoms around the reacting bonds alone. A slab's gap and edges are those of the whole thin slab at its k-points, surface states and underside included, so they aren't the material's own. Where a molecule has no bound empty level, its LUMO is a state of its box. The dipole is the whole cell's, and is positive where its positive end is on top.", "in_order": [{"state": "the surface before the step", "is": "a minimum", "lengths_Å": {"N134–H137": 1.01}, "stiff_vibrations_per_cm": [1536, 3524, 3625], "bonded_neighbours_Å": {"N134": "H140 1.01, H137 1.01, Si86 1.73", "H137": "N134 1.01"}, "bader_charges_e": {"N134": -1.57, "H137": 0.36}, "gap_eV": {"r²SCAN+rVV10": 3.73, "HSE06-D3(BJ)": 4.21}, "band_edges_from_the_vacuum_eV": {"r²SCAN+rVV10": {"highest_filled": -4.25, "lowest_empty": -0.52}, "HSE06-D3(BJ)": {"highest_filled": -4.84, "lowest_empty": -0.63}}, "dipole_e_Å": 0.76}, {"state": "the arriving gas", "is": "a molecule of SiC₇H₁₉N", "lengths_Å": {"Si160–N175": 1.73}, "bonded_neighbours_Å": {"Si160": "N175 1.73, C169 1.87, C165 1.87, C161 1.88", "N175": "C176 1.45, C174 1.46, Si160 1.73"}, "bader_charges_e": {"Si160": 3.02, "N175": -1.53}, "homo_lumo_gap_eV": {"r²SCAN+rVV10": 4.64, "HSE06-D3(BJ)": 5.0}}, {"state": "the adsorbed complex", "is": "a minimum off the path, the lowest that was found with the gas whole, which may lie at another site", "energy_eV": -0.63, "lengths_Å": {"Si160–N175": 1.73, "N175–H145": 2.38, "C176–H145": 2.5}, "stiff_vibrations_per_cm": [1536, 3526, 3624], "bonded_neighbours_Å": {"H145": "N144 1.01", "Si160": "N175 1.73, C169 1.86, C165 1.87, C161 1.88", "N175": "C176 1.45, C174 1.46, Si160 1.73", "C176": "H183 1.09, H184 1.10, N175 1.45, C177 1.53"}, "bader_charges_e": {"H145": 0.39, "Si160": 3.02, "N175": -1.53, "C176": 0.42, "sum over the atoms from the gas": 0.0}, "gap_eV": {"r²SCAN+rVV10": 3.59, "HSE06-D3(BJ)": 4.04}, "dipole_e_Å": 0.77}, {"state": "the path's start", "is": "a minimum", "energy_eV": -0.59, "lengths_Å": {"H137–N175": 2.4, "Si160–N134": 3.83, "N134–H137": 1.01, "Si160–N175": 1.74}}, {"state": "the saddle", "is": "a saddle", "energy_eV": 1.17, "lengths_Å": {"H137–N175": 1.07, "Si160–N134": 2.4, "N134–H137": 1.74, "Si160–N175": 1.9}, "angles_deg": {"N134–H137–N175": 130, "Si160–N175–H137": 90, "H137–N134–Si160": 61, "N175–Si160–N134": 72}, "imaginary_wavenumber_per_cm": 130, "stiff_vibrations_per_cm": [1519, 2672, 3477], "bonded_neighbours_Å": {"N134": "H140 1.02, Si86 1.70", "H137": "N175 1.07", "Si160": "C165 1.86, C169 1.87, C161 1.92, N175 1.90", "N175": "H137 1.07, C174 1.48, C176 1.49, Si160 1.90"}, "bader_charges_e": {"N134": -1.82, "H137": 0.48, "Si160": 2.95, "N175": -1.35}, "gap_eV": {"r²SCAN+rVV10": 3.4, "HSE06-D3(BJ)": 3.83}, "dipole_e_Å": 0.98}, {"state": "the path's end", "is": "a minimum", "energy_eV": 1.04, "lengths_Å": {"H137–N175": 1.02, "Si160–N134": 1.97, "N134–H137": 2.25, "Si160–N175": 2.0}, "stiff_vibrations_per_cm": [1438, 3398, 3429], "bonded_neighbours_Å": {"N134": "H140 1.02, Si86 1.72, Si160 1.97", "H137": "N175 1.02", "Si160": "C165 1.88, C169 1.90, C161 1.98, N134 1.97, N175 2.00", "N175": "H137 1.02, C174 1.49, C176 1.50, Si160 2.00"}, "bader_charges_e": {"N134": -1.94, "H137": 0.41, "Si160": 2.99, "N175": -1.22}, "gap_eV": {"r²SCAN+rVV10": 3.65, "HSE06-D3(BJ)": 4.13}, "dipole_e_Å": 0.63}, {"state": "the surface after the step", "is": "a minimum", "lengths_Å": {"Si160–N134": 1.72}, "stiff_vibrations_per_cm": [3294], "bonded_neighbours_Å": {"N134": "H140 1.03, Si86 1.72, Si160 1.72", "Si160": "N134 1.72, C165 1.87, C169 1.87, C161 1.87"}, "bader_charges_e": {"N134": -2.06, "Si160": 3.03}, "gap_eV": {"r²SCAN+rVV10": 3.8, "HSE06-D3(BJ)": 4.29}, "band_edges_from_the_vacuum_eV": {"r²SCAN+rVV10": {"highest_filled": -4.43, "lowest_empty": -0.63}, "HSE06-D3(BJ)": {"highest_filled": -5.02, "lowest_empty": -0.73}}, "dipole_e_Å": 0.61}, {"state": "the leaving gas", "is": "a molecule of C₄H₁₁N", "lengths_Å": {"H137–N175": 1.02}, "stiff_vibrations_per_cm": [1470, 3471], "bonded_neighbours_Å": {"H137": "N175 1.02", "N175": "H137 1.02, C176 1.45, C174 1.45"}, "bader_charges_e": {"H137": 0.33, "N175": -1.04}, "homo_lumo_gap_eV": {"r²SCAN+rVV10": 5.14, "HSE06-D3(BJ)": 5.57}}]}, "structures": {"about": "Positions in Å of the reacting groups and the atoms that hold them, with the vacuum along +z. The slab is periodic in its plane, so two bonded atoms may be printed a cell apart. The minima and saddles are r²SCAN+rVV10's.", "the path's start": "Si86 1.54 9.81 13.02; N134 2.11 8.95 14.39; H137 2.15 9.40 15.30; H140 1.85 7.98 14.47; Si160 0.96 8.83 18.04; C161 0.83 8.85 19.91; H162 1.45 9.64 20.35; H163 1.16 7.90 20.35; H164 -0.20 9.03 20.24; C165 0.31 10.46 17.39; H166 0.96 11.30 17.65; H167 0.22 10.43 16.30; H168 -0.68 10.68 17.79; C169 -0.09 7.44 17.36; H170 -0.05 7.41 16.27; H171 -1.13 7.60 17.65; H172 0.21 6.46 17.74; C173 4.75 9.82 17.13; C174 3.61 9.51 18.09; N175 2.60 8.61 17.52; C176 3.11 7.34 17.01; C177 3.75 6.44 18.07; H178 5.39 10.60 17.55; H179 5.37 8.94 16.94; H180 4.37 10.16 16.17; H181 4.02 9.11 19.03; H182 3.10 10.44 18.36; H183 2.28 6.81 16.53; H184 3.83 7.53 16.21; H185 4.60 6.92 18.54; H186 3.03 6.19 18.85; H187 4.10 5.51 17.62", "the saddle": "Si86 1.54 9.79 13.13; N134 2.07 8.99 14.54; H137 3.38 9.36 15.62; H140 1.97 8.00 14.35; Si160 1.65 8.98 16.90; C161 1.61 8.93 18.81; H162 2.03 9.82 19.30; H163 2.07 8.05 19.27; H164 0.55 8.91 19.09; C165 0.94 10.67 16.59; H166 0.72 11.22 17.51; H167 1.64 11.23 15.98; H168 0.02 10.60 16.00; C169 0.79 7.37 16.52; H170 0.03 7.51 15.75; H171 0.33 6.93 17.42; H172 1.50 6.64 16.11; C173 5.61 10.39 17.15; C174 4.19 10.03 17.53; N175 3.53 9.05 16.64; C176 4.23 7.74 16.50; C177 4.29 6.90 17.76; H178 5.97 11.16 17.84; H179 6.29 9.54 17.23; H180 5.66 10.80 16.14; H181 4.17 9.62 18.55; H182 3.56 10.92 17.54; H183 3.71 7.20 15.70; H184 5.23 7.94 16.11; H185 4.78 7.42 18.58; H186 3.30 6.60 18.09; H187 4.87 6.00 17.55", "the path's end": "Si86 1.53 9.80 13.13; N134 2.03 8.95 14.54; H137 3.93 9.55 15.60; H140 1.92 7.97 14.29; Si160 1.79 9.03 16.49; C161 1.76 8.99 18.47; H162 2.15 9.87 18.98; H163 2.19 8.11 18.96; H164 0.69 8.97 18.70; C165 1.06 10.75 16.42; H166 0.89 11.21 17.39; H167 1.75 11.38 15.84; H168 0.12 10.74 15.86; C169 0.86 7.38 16.39; H170 0.01 7.47 15.70; H171 0.50 7.00 17.35; H172 1.51 6.62 15.94; C173 5.84 10.30 17.32; C174 4.39 9.94 17.56; N175 3.78 9.09 16.50; C176 4.40 7.74 16.34; C177 4.24 6.83 17.54; H178 6.18 10.97 18.12; H179 6.49 9.42 17.34; H180 5.98 10.82 16.37; H181 4.26 9.42 18.51; H182 3.78 10.84 17.62; H183 3.94 7.30 15.46; H184 5.45 7.87 16.10; H185 4.66 7.25 18.45; H186 3.20 6.57 17.73; H187 4.78 5.90 17.33"}, "notes_on_the_results": {"doubts": ["The products apart lie below the path's end, so the surface or the molecule has rearranged, and the desorption energy is no plain binding energy.", "At the path's end what is to leave is still bonded to an overfull atom (Si160–N175). No sound way on from there was found, so a higher saddle may follow."]}, "run_times": ["search for the step's paths with the learned potential PET-MAD and D3(BJ) (187 atoms): 10,628 s on 16 vCPUs (AMD EPYC).", "first guesses at the step's saddles with the learned potential PET-MAD and D3(BJ) (187 atoms): 1,154 s on 16 vCPUs (AMD EPYC).", "searches for saddles and their ends with a learned potential, and not DFT, 3 runs (187 atoms): 59 to 370 s each on one shared H100.", "turning groups about their bonds, with no energies: 5 s on 4 vCPUs (AMD EPYC).", "relaxations with a learned potential, and not DFT, 2 runs (171 to 187 atoms): 30 to 69 s each on one shared H100.", "checks of the proposed structures with the learned potential PET-MAD and D3(BJ), 2 runs (187 atoms): 120 to 431 s each on 8 vCPUs (AMD EPYC).", "r²SCAN+rVV10 relaxation in our DFT code, with the learned potential PET-MAD choosing the steps, 10 runs (159 to 187 atoms): 34 to 139 s each on 16 vCPUs (AMD EPYC, Intel Xeon).", "r²SCAN+rVV10 single point in our DFT code, with a search for lower electronic states, 13 runs (159 to 187 atoms): 48 to 198 s each on 16 vCPUs (AMD EPYC, Intel Xeon).", "r²SCAN+rVV10 relaxation of a molecule in our DFT code, with the learned potential PET-MAD choosing the steps, 3 runs (16 to 28 atoms): 41 to 54 s each on 8 vCPUs (AMD EPYC).", "r²SCAN+rVV10 single point of a molecule in our DFT code, with a search for lower electronic states, 3 runs (16 to 28 atoms): 33 to 66 s each on 8 vCPUs (AMD EPYC).", "r²SCAN+rVV10 search for saddles and their ends in our DFT code, with the learned potential PET-MAD choosing the steps, 2 runs (187 atoms): 2,118 to 2,493 s each on 16 vCPUs (AMD EPYC).", "search for the lowest product with the learned potential PET-MAD and D3(BJ) (187 atoms): 933 s on 16 vCPUs (Intel Xeon).", "rev-vdW-DF2 single point of a molecule in our DFT code, with a search for lower electronic states, 2 runs (16 to 28 atoms): 31 to 37 s each on 8 vCPUs (AMD EPYC).", "RPBE single point of a molecule in our DFT code, with a search for lower electronic states, 2 runs (16 to 28 atoms): 15 to 17 s each on 8 vCPUs (AMD EPYC).", "HSE06-D3(BJ) single point of a molecule in our DFT code, with a search for lower electronic states (28 atoms): 11 s on one H200.", "ωB97M-V single point of a molecule in our DFT code, with a search for lower electronic states (28 atoms): 16 s on one H200.", "HSE06-D3(BJ) single point of a molecule in our DFT code, with a search for lower electronic states (16 atoms): 38 s on 8 vCPUs (AMD EPYC).", "ωB97M-V single point of a molecule in our DFT code, with a search for lower electronic states (16 atoms): 84 s on 8 vCPUs (AMD EPYC).", "rev-vdW-DF2 single point in our DFT code, with a search for lower electronic states (159 atoms): 31 s on 16 vCPUs (AMD EPYC).", "RPBE single point in our DFT code, with a search for lower electronic states (159 atoms): 21 s on 16 vCPUs (AMD EPYC).", "HSE06-D3(BJ) single point in our DFT code, with a search for lower electronic states (159 atoms): 18 s on one H200.", "ωB97M-V single point in our DFT code, with a search for lower electronic states (159 atoms): 23 s on one H200.", "rev-vdW-DF2 single points on 4 structures in our DFT code, with a search for lower electronic states (187 atoms): 294 s on 16 vCPUs (AMD EPYC).", "RPBE single points on 4 structures in our DFT code, with a search for lower electronic states (187 atoms): 147 s on 16 vCPUs (AMD EPYC).", "HSE06-D3(BJ) single points on 4 structures in our DFT code, with a search for lower electronic states (187 atoms): 76 s on one H200.", "ωB97M-V single points on 4 structures in our DFT code, with a search for lower electronic states (187 atoms): 116 s on one H200.", "r²SCAN+rVV10 force constants by finite differences in our DFT code, 5 runs (159 to 187 atoms): 237 to 833 s each on 16 vCPUs (AMD EPYC).", "r²SCAN+rVV10 force constants by finite differences in our DFT code, 2 runs (16 to 28 atoms): 119 to 452 s each on 8 vCPUs (AMD EPYC).", "single points of a molecule or a capped cluster in HSE06-D3(BJ), ωB97M-V, r²SCAN+rVV10, in a triple-zeta basis, in our DFT code, 7 runs (7 to 35 atoms): 5 to 39 s each on 8 vCPUs (AMD EPYC).", "CCSD(T) of a molecule or a capped cluster in a triple-zeta basis, with MP2 in a quadruple-zeta one, in our DFT code, 2 runs (7 to 16 atoms): 8 to 37 s each on 8 vCPUs (AMD EPYC).", "CCSD(T) of a molecule or a capped cluster in a triple-zeta basis, with MP2 in a quadruple-zeta one, in our DFT code, 2 runs (19 to 28 atoms): 69 to 290 s each on 16 vCPUs (AMD EPYC).", "CCSD(T) of a molecule or a capped cluster in a triple-zeta basis, with MP2 in a quadruple-zeta one, in our DFT code, 3 runs (35 atoms): 375 to 779 s each on 32 vCPUs (AMD EPYC, Intel Xeon)."]}